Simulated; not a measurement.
{"formula": "ScAsS3", "space_group": "Pnma", "property": "point defect", "of": {"defect": "Ge on As's site"}, "method": {"name": "r²SCAN+rVV10 supercell at one k-point, searched from several starting structures in PBEsol, corrected for its size, and set against HSE06's band edges", "program": "VASP 6.6.1, with our DFT code for the band edges and the permittivity, and pydefect 0.10.1 for the correction"}, "notes": ["Charges from +1 to −1 were calculated, in a supercell of 60 atoms whose images lie 9.5 Å apart. There, at one mean-value k-point, away from Γ, VASP relaxed ten defect structures with PBEsol, and then, with r²SCAN+rVV10, the best at each charge that the defect held. A relaxation stops, often at its first step in the second functional, once it is predicted to gain under 4 meV more in the first or 8 meV in the second, and that gain is counted. One that runs out of steps may have up to 50 meV left. The size correction (after Kumagai and Oba) uses a static permittivity of 14 to 21 by axis.", "Only the nearest neighbours are listed, so longer bonds may be left out."], "caution": "Some of these results are doubtful; see the notes after them.", "values": {"host_band_gap_eV": 1.59, "stable_charges": [1, -1], "further_charges_may_be_stable": true, "transition_levels": [{"charges": "+1/-1", "above_valence_band_eV": 0.35, "below_conduction_band_eV": 1.25}], "formation_energy_with_fermi_level_at_valence_band_top_eV": {"+1": 0.81, "0": 1.23, "-1": 1.5}, "formation_energy_with_fermi_level_in_mid_gap_eV": 0.7, "growth_for_these_energies": {"favours_the_defect": "most", "chemical_potentials_from_elements_at_0_K_eV": {"Ge": -0.78, "As": -0.12}, "in_equilibrium_with": ["the phases into which the crystal would decompose, in its place", "solid As₂S₃ from the Materials Project", "solid As₄S₄ from the Materials Project", "solid GeS₂ from the Materials Project"]}, "capture_of_a_carrier": {"charge_before": 0, "captures": "electron", "zero_phonon_line_eV": 1.32, "relaxation_energy_eV": 0.25, "mean_phonon_energy_meV": 31, "huang_rhys_factor": 8.1, "classical_barrier_to_nonradiative_capture_eV": 1.15, "emission_peak_if_radiative_eV": 1.07, "emission_width_at_300_K_eV": 0.28}}, "structure": {"cell": {"a": 9.532, "b": 3.614, "c": 12.889}, "sites": [["Sc", "4c", 0.1503, 0.25, 0.0364], ["As", "4c", 0.0607, 0.25, 0.639], ["S", "4c", 0.1624, 0.25, 0.478], ["S", "4c", 0.304, 0.25, 0.2062], ["S", "4c", 0.4926, 0.25, 0.6183]], "relaxed_in": "r²SCAN+rVV10", "starting_structure": "a calculated one from the Alexandria database"}, "ground_state": {"method": "r²SCAN+rVV10", "program": "our DFT code", "energy_above_hull_meV_per_atom": 48, "magnetic_order": "none"}, "notes_on_the_results": {"notes": ["Aligned by the mean electrostatic potential, HSE06's valence-band top lies 0.30 eV below r²SCAN+rVV10's, and its conduction-band bottom 0.26 eV above r²SCAN+rVV10's, whose gap is 1.03 eV with the supercell's settings. Unless it is said below, a deep level stays put while those edges move, so its depth changes by that edge's shift.", "The level (+1/−1) takes more than one electron at once, but there the charge 0 lies 0.08 eV higher, so near that a negative U isn't shown.", "At a charge of −1, it has 3 S at 2.42 to 2.55 Å, where As had 3 S at 2.29 to 2.38 Å. At a charge of +1, it has 3 S at 2.35 to 2.49 Å, where As had 3 S at 2.29 to 2.38 Å (of which 1 S is now 3.26 Å away), and lies 1.3 Å off the site, and one S atom has moved 1.1 Å towards the defect's site, and two S have formed a bond of 2.09 Å.", "These energies put the crystal 48 meV per atom above its competing phases of other formulas, so it is taken as level with them, which narrows the chemical potentials' range or fixes them.", "At a charge of 0 the defect can capture an electron from the conduction-band bottom, which frees 1.32 eV. The atoms then move, by 2.3 amu^½ Å in mass-weighted distance, and give 0.25 eV to phonons, so the emission peaks at 1.07 eV. Of that relaxation, 0.10 eV is the correction for the cell's size, mostly for the ions' polarisation beyond it. The motion and its forces are only those within the cell. By the forces that set off that motion, the phonons' mean energy is 31 meV, and so the Huang–Rhys factor is 8.1. That makes the band 0.21 eV wide at half its height in the cold, and 0.28 eV at 300 K. The two states' parabolas cross 1.1 eV up, which is the classical barrier to capture without light. Any error in HSE06's gap passes into these energies. This capture is at the level (0/−1), 0.27 eV above the valence-band top and 1.32 eV below the conduction-band bottom. That isn't among the levels above, since the state at a charge of 0 misses being stable by 0.08 eV where it comes nearest. In that state, with one unpaired electron and 47% of the atoms' spin on one Ge and two S, it has 3 S at 2.35 to 2.45 Å, where As had 3 S at 2.29 to 2.38 Å. Stiff modes rule the phonons' mean energy, so the Huang–Rhys factor is a lower bound. In our tests in GaN, this method's emission peaks were 0.15 to 0.9 eV too low.", "With the Fermi level less than 0.09 eV below the conduction-band bottom its energy is below zero, so it would form until it had pushed the Fermi level back.", "The remaining notes are on the crystal's structure and ground state.", "At its size, the gap in r²SCAN+rVV10 is typically 20 to 40% too narrow, by our tests, and can be under half the real one."], "on_the_method": {"known_error": "Twenty donors' levels were 0.15 eV from measured ones on average, but the seven deeper than 0.1 eV were 0.4 off and the worst 1.4; formation energies were 0.5 eV off for Schottky and Frenkel pairs, nearly all in halides, and a like calculation of neutral oxygen vacancies was 0.8 eV off."}}, "run_times": {"this_property": ["Our DFT code, r²SCAN single point, 2 runs (20 atoms): 14 s (20 k-points) and 29 s (84 k-points) on 4 vCPUs (AMD EPYC).", "Our DFT code, r²SCAN single point with band energies (20 atoms, 20 k-points, bands at 66 k-points): 11 s on 16 vCPUs (AMD EPYC).", "Our DFT code, r²SCAN single point with band energies, 5 runs (20 atoms): from 13 s (20 k-points, bands at 5 k-points) to 19 s (20 k-points, bands at 14 k-points) on 4 vCPUs (AMD EPYC), summing to 83 s.", "Our DFT code, HSE06 single point with band energies (20 atoms, 48 k-points, bands at 2 k-points): 2.0 min on 32 vCPUs (AMD EPYC).", "Our DFT code, r²SCAN DFPT Γ-point phonons, permittivity and Born charges with their ground state (20 atoms, 60 k-points, further k-points of its own for the field's response): 2.6 min on 16 vCPUs (AMD EPYC).", "pydefect, finite-size charge corrections, 14 runs: 2 to 3 s each on 4 vCPUs, summing to 31 s.", "Its runs, timed or not, include those on the perfect crystal, and any on an element, but not those behind its hull of competing phases."]}}